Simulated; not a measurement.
{"formula": "Li2CuPa2S6", "space_group": "C2/m", "property": "magnetic ground state among collinear orders", "method": {"name": "r²SCAN", "program": "dft", "known_error": "On compounds of Ce, Yb and the actinides in our tests, it told rightly whether a magnet has a net moment or is an antiferromagnet in 29 of 41, and gave moments to 30 of 43 that have no magnetic order. Its competing phases and elements may have used any of our builds. Put on one zero, their energies agreed within 0.13 meV per atom in nine of ten, but about one magnetic run in fifty ended in another state."}, "notes": ["The moments are spins alone, and a site's is that within a sphere whose radius is about 0.4 of its atom's shortest bond.", "The values with spin–orbit coupling rest on a further run, with no atom moved and the spins started along c. All the others leave it out.", "Few compounds of Pa have been made, so a missing competing phase is likelier than usual.", "A partly filled 5f shell has several states in r²SCAN, and a calculation can end in one that is up to 0.1 eV per atom above the lowest, with another gap and another ranking of the magnetic orders.", "The moments on protactinium are the spins alone, without the orbital moment, which opposes the spin and is usually as large or larger. The real moments on protactinium, and their order, may be quite different, or they may vanish.", "r²SCAN puts the filled 5f levels of protactinium too high and the empty ones too low, so the real gap may be much wider than r²SCAN's.", "The ground state's two gaps alone don't show whether spin–orbit coupling has inverted the bands.", "With spin–orbit coupling a gap in r²SCAN is usually too narrow, unless the bands are inverted, so it needn't be nearer the real one than the gap without."], "caution": "Some of these results are doubtful; see the notes after them.", "values": {"magnetic_order": "antiferromagnetic", "kind_of_order_is_decided_in_this_method": true, "net_moment_μB_per_formula_unit": 0.0, "site_moments_μB": {"Pa": [0.42, -0.42]}, "with_spin_orbit": {"sizes_of_spin_moments_μB": {"Pa": 0.38}}, "without_it_on_the_same_k_points": {"sizes_of_spin_moments_μB": {"Pa": 0.42}}, "list_of_orders": [{"order": "the ground state's order (spins opposed in all of the Pa–Pa pairs at 3.93 Å, none at 4.01 Å and all at 6.43 Å)", "energy_meV_per_magnetic_atom": -10.0}, {"order": "spins opposed in all of the Pa–Pa pairs at 3.93 Å, none at 4.01 Å and none at 6.43 Å", "energy_meV_per_magnetic_atom": -9.8}, {"order": "spins opposed in half of the Pa–Pa pairs at 3.93 Å, none at 4.01 Å and none at 6.43 Å", "energy_meV_per_magnetic_atom": -5.8}, {"order": "spins opposed in half of the Pa–Pa pairs at 3.93 Å, none at 4.01 Å and all at 6.43 Å", "energy_meV_per_magnetic_atom": -5.3}, {"order": "parallel spins", "energy_meV_per_magnetic_atom": 0}]}, "structure": {"cell": {"a": 6.522, "b": 12.21, "c": 6.413, "beta": 107.08}, "sites": [["Li", "4g", 0, 0.1608, 0], ["Cu", "2c", 0, 0, 0.5], ["Pa", "4h", 0, 0.3442, 0.5], ["S", "4i", 0.2192, 0, 0.2801], ["S", "8j", 0.2477, 0.1884, 0.7482]], "relaxed_in": "r²SCAN", "starting_structure": "a calculated one from the Alexandria database"}, "ground_state": {"method": "r²SCAN", "program": "dft", "energy_above_hull_meV_per_atom": 82}, "notes_on_the_results": {"notes": ["By their coarse meshes of k-points, the list's energies can be several meV off.", "Spins are parallel out to 3.81 Å, and opposed in all of the Pa–Pa pairs at 3.99 Å.", "This is the lowest state found from 13 collinear starts. The list's distances and energies, per Pa, are from rougher runs with fewer k-points, on the structure relaxed from parallel spins. With the two compared states relaxed and with the full k-points, this state lies 52 meV per Pa below parallel spins. The list leaves out further states, from −5.3 up. In the list, the state at 0 is a metal.", "This order ends lower than in the list, after a relaxation that strains the crystal by up to 2.0% and shifts atoms by up to 0.09 Å."]}}